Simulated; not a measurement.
{"formula": "AlSbO3", "space_group": "R-3", "property": "one free layer's structure and bands, and the energy to peel it off the crystal", "method": {"name": "r²SCAN+rVV10, with HSE06 for the gap that is marked so", "program": "dft", "known_error": "In our tests its exfoliation energies lay within the wide scatter of measurements for three crystals and 35% under the one measurement for a fourth, the gaps of 11 monolayers were on average a fifth narrower than tunnelling spectra give on a substrate (which itself narrows them), and the ionisation energies of three dichalcogenides were within 0.15 eV of the usual values on a substrate, so that with the narrow gaps their affinities came out 0.4 to 0.6 eV too large, while wide-gap BN's ionisation energy was 1.5 eV too small. Those tests were all without HSE06."}, "notes": ["The layer's other figures leave out spin–orbit coupling.", "The layer was relaxed with about 14 Å of vacuum between its images, keeping its symmetry, and wasn't tested for distortions or unstable vibrations. Its cell is converged to about 0.3% by its stress, with any steps made between relaxations in fixed cells.", "The space group and the ground state are the bulk crystal's, as are the sizes of the errors in the later notes, though their warnings about the method hold for the layer too.", "The remaining notes are on the crystal's structure and ground state.", "The gap in r²SCAN+rVV10 is typically 20 to 30% too narrow, by our tests."], "caution": "Some of these results are doubtful; see the notes after them.", "structure": {"free_layer": {"layer_group_in_its_standard_setting": "p-31m", "cell": {"a": 4.869, "b": 4.869, "gamma": 120.0}, "columns": ["element", "x", "y", "height_Å"], "atoms": [["Al", 0.3333, 0.6667, 0.0], ["Al", 0.6667, 0.3333, 0.0], ["Sb", 0.0, 0.0, -2.005], ["Sb", 0.0, 0.0, 2.005], ["O", 0.0, 0.6476, -1.038], ["O", 0.3524, 0.3524, -1.038], ["O", 0.6476, 0.0, -1.038], ["O", 0.0, 0.3524, 1.038], ["O", 0.3524, 0.0, 1.038], ["O", 0.6476, 0.6476, 1.038]], "relaxed_in": "r²SCAN+rVV10"}, "bulk_crystal": {"cell": {"a": 4.869, "c": 20.296}, "sites": [["Al", "6c", 0, 0, 0.1667], ["Sb", "6c", 0, 0, 0.4013], ["O", "18f", 0.0003, 0.3528, 0.5511]], "relaxed_in": "r²SCAN+rVV10", "starting_structure": "a calculated one from the Alexandria database"}}, "values": {"exfoliation_energy_meV_per_Å2": 15.3, "exfoliation_energy_meV_per_atom": 31, "layer_band_gap_eV": 4.39, "layer_gap_is_direct": false, "layer_least_direct_gap_eV": 4.84, "layer_valence_top_at": "Γ", "layer_conduction_bottom_at": "M", "layer_band_gap_hse06_eV": 5.11, "layer_band_gap_with_spin_orbit_eV": 4.37, "layer_ionisation_energy_eV": 5.65, "layer_electron_affinity_eV": 1.27, "layer_magnetic_order": "none", "layer_thickness_between_outermost_nuclei_Å": 4.01, "layer_strain_when_freed_percent": 0.0, "layer_spacing_in_the_crystal_Å": 6.77, "shortest_contact_between_layers_Å": 3.94}, "ground_state": {"method": "r²SCAN+rVV10", "program": "dft", "energy_above_hull_meV_per_atom": 1, "magnetic_order": "none"}, "notes_on_the_results": {"notes": ["Where the edges lie is less sure than the gap, since other valleys may come close.", "In HSE06, by the DFT code, at the same positions and without spin–orbit coupling, the layer's gap is 5.11 eV, indirect by 0.30 eV. The crystal's gap in HSE06 is 3.83 eV.", "In the DFT code's r²SCAN+rVV10, the layer's gap is 4.37 eV with spin–orbit coupling and 4.39 eV without.", "The shortest contact between the crystal's layers is Sb–Sb, which may be partly a chemical bond, unlike those in the van der Waals crystals of our tests.", "The remaining notes are on the crystal's structure and ground state.", "Learned potentials relaxed some other structures of this formula and put them higher, and DFT didn't calculate them, so one may still be lower."]}, "run_times": {"this_property": ["r²SCAN+rVV10 single point, 5 runs (10 atoms): from 6 s (25 k-points, cell with vacuum) to 12 s (100 k-points) on 4 vCPUs (AMD EPYC), summing to 42 s.", "r²SCAN+rVV10 relaxation in a fixed cell, 2 runs (10 atoms, 25 k-points, cell with vacuum): 8 s (3 steps) and 12 s (5 steps) on 4 vCPUs (AMD EPYC).", "r²SCAN+rVV10 single point with band energies, 6 runs (10 atoms, 25 k-points, cell with vacuum): from 11 s (bands at 30 k-points) to 17 s (bands at 31 k-points) on 4 vCPUs (AMD EPYC), summing to 82 s.", "HSE06 single point with band energies, 2 runs (10 atoms): 10 s (16 k-points, bands at 3 k-points, cell with vacuum) and 14 s (49 k-points, bands at 2 k-points) on 16 vCPUs (AMD EPYC).", "r²SCAN+rVV10+SOC single point with band energies (10 atoms, 32 k-points, bands at 11 k-points, cell with vacuum): 12 s on 16 vCPUs (AMD EPYC).", "Together these used 19 vCPU-minutes."]}}